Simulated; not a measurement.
{"formula": "SnGeS2", "space_group": "Pmn2_1", "property": "second-order optical susceptibility", "method": {"name": "r²SCAN perturbation theory to third order, for the electrons at low frequency with the ions held, on the structure from r²SCAN+rVV10", "program": "The DFT code, with our own scripts for the figures over directions", "known_error": "In our tests on CdTe, ZnGeP₂, GaAs and ZnO, whose gaps in r²SCAN are under 1.5 eV, the largest entries were 1.2, 1.2, 1.35 and 3.2 times those measured with infrared light (ZnO's by Zu et al., arXiv:2304.14532), and a smaller entry was far rougher."}, "notes": ["The response has local fields but no excitons, and keeps r²SCAN's own gap, which is about 1.1 eV on its k-mesh, though a mesh can miss the band edges.", "d is half of χ⁽²⁾, in Voigt's notation with x, y and z along a, b and c. Symmetry, and Kleinman's at low frequency, gives the entries that aren't listed, and all change sign in the inverted crystal.", "A powder's d is Kurtz and Perry's root mean square over orientations, which ignores phase matching. The largest d is a size, without its sign.", "Where a cation has a lone pair, as Pb, Bi and Sn can, r²SCAN can greatly overstate the polar distortion, as it did in PbTiO₃ and Sn₂P₂S₆.", "The values leave out spin–orbit coupling."], "caution": "The crystal's structure or ground state is in some doubt; see the notes after the results.", "values": {"powder_d_pm_per_V": 81.0, "largest_d_with_pump_and_harmonic_polarised_alike_pm_per_V": 139, "light_polarised_for_that_d": "at θ = 51° from z and φ = 0° from x", "d_pm_per_V": {"d31": 111, "d33": 51.2, "d32": 10.8}, "refractive_indices_for_light_polarised": {"along a": 3.56, "along b": 3.48, "along c": 3.331}, "miller_ratio_pm_per_V": 0.062}, "structure": {"cell": {"a": 3.787, "b": 10.806, "c": 4.441}, "sites": [["Sn", "2a", 0, 0.1382, 0], ["Ge", "2a", 0, 0.6217, 0.242], ["S", "2a", 0, 0.4054, 0.3924], ["S", "2a", 0, 0.8975, 0.8962]], "relaxed_in": "r²SCAN+rVV10", "starting_structure": "a calculated one from the Open Quantum Materials Database"}, "ground_state": {"method": "r²SCAN+rVV10", "program": "dft", "energy_above_hull_meV_per_atom": 24, "magnetic_order": "none"}, "notes_on_the_results": {"notes": ["Miller's ratio is the powder's d over the cube of the mean linear susceptibility. The run bounds its own numerical error at 0.99 pm/V in an entry of d.", "The remaining notes are on the crystal's structure and ground state.", "At its size, the gap in r²SCAN+rVV10 is typically 20 to 40% too narrow, by our tests, and can be under half the real one."]}, "run_times": {"this_property": ["r²SCAN DFPT Raman tensors and χ⁽²⁾ with their ground state (8 atoms, 90 k-points, 840-point k-mesh for the density and further k-points of its own for the field's response): 4.8 min on 16 vCPUs (Intel Xeon)."]}}